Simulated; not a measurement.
{"formula": "Fe(BF4)2", "space_group": "C2/m", "property": "surface energy and band edges", "of": {"face": "(1 0 0)", "termination": "half a plane of F, with B at 1.34 Å, half a plane of F at 1.71 Å and 2 F at 1.97 Å beneath it as cut"}, "method": {"name": "r²SCAN+U+rVV10 (U = 2.5 eV on Fe) on a slab, with HSE06 for the band edges that are marked so", "program": "dft", "known_error": "Magnets with a gap are untested, and on ten faces of other crystals ionisation energies were on average 0.8 eV too low in r²SCAN and 0.4 eV off in HSE06, and up to 1.7 and 1.1 too low. No slab in those tests had a U."}, "notes": ["The slab was started in the crystal's magnetic order, and no other was tried at the face.", "Layers, chains or molecules can stay where the learned potential left them, with forces under the limit, so the outer atoms' moves are unsure.", "The moments are sizes, for each element's outermost atoms, however deep those lie. Each is within a sphere whose radius is about 0.4 of its atom's shortest bond, so a change in that bond at the face changes the value by that alone.", "The cut isn't flat, but goes round some atoms.", "The cut breaks no bond between nearest neighbours.", "In the slab's middle, the orbitals that have a U started from the crystal's own filling. Near its faces they went on from a thinner slab's, which had started from that too. The free atoms were slightly shaken. The outer ions' other fillings weren't searched, and one may lie lower.", "The slab is bare and stoichiometric. A learned potential (PET-OMat) chose its cut and starting positions, from which r²SCAN+U+rVV10 relaxed it, with its middle held. A reconstruction may have been missed.", "The remaining notes are on the crystal's structure and ground state.", "In our tests on five chlorides and bromides, the gap in r²SCAN with a U was up to 1.5 eV too narrow. We have tested no fluoride, whose gap may be several eV too narrow.", "r²SCAN+U+rVV10 can choose the wrong magnetic order, or give one to a crystal that really has none."], "caution": "Some of these results are doubtful; see the notes after them.", "structure": {"cell": {"a": 9.379, "b": 5.655, "c": 4.838, "beta": 103.61}, "sites": [["Fe", "2a", 0, 0, 0], ["B", "4i", 0.1982, 0, 0.6709], ["F", "4i", 0.1578, 0, 0.3658], ["F", "4i", 0.3454, 0, 0.7611], ["F", "8j", 0.1295, 0.1966, 0.7686]], "relaxed_in": "r²SCAN+U+rVV10 (U = 2.5 eV on Fe)", "starting_structure": "a calculated one from the Alexandria database", "slab": {"atoms": 110, "thickness_A": 22.8, "surface_cell": {"a": 5.65, "b": 9.68, "gamma": 90.0}}}, "values": {"surface_energy_J_per_m2": 0.2, "ionisation_energy_eV": 8.57, "electron_affinity_eV": 5.02, "ionisation_energy_hse06_eV": 8.92, "electron_affinity_hse06_eV": 4.54, "gap_at_face_eV": 3.56, "tensile_surface_stress_averaged_over_directions_N_per_m": 0.3, "outer_atoms_move_out_from_slab_middle_A": {"F": 0.02}, "moment_within_spheres_of_topmost_atoms_μB": {"Fe": 3.49}, "their_moment_within_spheres_in_the_crystal_μB": {"Fe": 3.49}}, "ground_state": {"method": "r²SCAN+U+rVV10", "program": "dft", "energy_above_hull_meV_per_atom": 27, "magnetic_order": "antiferromagnetic", "kind_of_order_is_decided_in_this_method": false}, "notes_on_the_results": {"notes": ["In HSE06 the crystal and the slab may have their open shells in different states, so its band edges are less sure.", "The remaining notes are on the crystal's structure and ground state.", "The magnetic order is undecided, since the lowest states are too close to rank with confidence.", "The gap depends on the order: in r²SCAN+U+rVV10 and on the same k-points, another state, with a net moment of 4.0 μB per formula unit, has a gap that is 0.06 eV narrower."]}, "run_times": {"this_property": ["The learned potential PET-OMat, first guess at the structure, which DFT may not use (22 atoms): 8 s on 4 vCPUs (Intel Xeon).", "The learned potential PET-OMat, screening and relaxations of candidate slabs, 4 runs: from 1.8 min (at most 96 atoms, 1 face) to 11 min (at most 200 atoms, 4 faces) on 16 vCPUs (AMD EPYC), summing to 22 min.", "r²SCAN+U+rVV10 relaxation in a fixed cell, 8 runs (spin-polarised): from 42 s (22 atoms, 60 k-points, 5 steps) to 9.3 min (110 atoms, 6 k-points, cell with vacuum, 6 steps) on 16 vCPUs (Intel Xeon), summing to 27 min.", "r²SCAN+U+rVV10 single point, 10 runs (spin-polarised): from 8 s (22 atoms, 60 k-points) to 4.7 min (110 atoms, 12 k-points, cell with vacuum) on 16 vCPUs, summing to 15 min.", "r²SCAN+U+rVV10 single point with band energies, 3 runs (spin-polarised): from 8 s (22 atoms, 36 k-points, bands at 1 k-point) to 6.0 min (110 atoms, 12 k-points, bands at 20 k-points, cell with vacuum) on 16 vCPUs, summing to 9.7 min.", "r²SCAN+U+rVV10 single point with band energies (22 atoms, 24 k-points, bands at 1 k-point, spin-polarised): 16 s on 4 vCPUs (Intel Xeon).", "HSE06 single point with band energies (22 atoms, 24 k-points, bands at 3 k-points, spin-polarised): 35 s on 16 vCPUs (AMD EPYC).", "HSE06 single point, 2 runs (66 atoms, spin-polarised, cell with vacuum): 62 min (4 k-points) and 82 min (6 k-points) on 16 vCPUs (Intel Xeon).", "HSE06 single point, with its SCF unconverged (66 atoms, 6 k-points, spin-polarised, cell with vacuum): 17 min on 16 vCPUs (Intel Xeon).", "Together these used 63 vCPU-hours.", "These runs were for 3 cuts of its faces together."]}}